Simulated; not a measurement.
{"formula": "Zr3CuO", "space_group": "Cmcm", "property": "dilute substitutional solute", "of": {"solute": "Al"}, "method": {"name": "r²SCAN supercell, relaxed in a fixed cell and corrected for its strain", "program": "our DFT code", "known_error": "In pure non-magnetic metals, plain r²SCAN missed 22 measured heats of solution by 0.13 eV on average and up to 0.5, 32 changes of volume by 0.6 Å³ and up to 3.8, with transition metals' the worst, and 18 bindings with a vacancy by 0.07 eV and up to 0.2, and all three heats at saturation were 0.3 to 0.7 eV too high; no compound was checked."}, "notes": ["One atom of Al took the place of one of Cu or Zr or O in a supercell of 60 atoms that repeats every 10.1 Å, and the atoms were relaxed in the fixed cell. Each of four unlike sites was calculated.", "An element's sites are numbered in the order in which the structure lists them.", "The remaining notes are on the crystal's structure and ground state.", "r²SCAN binds monovalent Cu in oxides too weakly against divalent Cu and the metal, by about 0.1 eV for each Cu atom in our test against measurement. So it makes Cu₂O unstable against CuO and Cu, though the real one is stable."], "values": {"replaces": "Cu", "heat_of_solution_from_its_element_eV": -0.81, "chemical_potential_of_the_replaced_atom_for_that_heat_from_its_element_eV": -0.34, "heat_of_solution_at_saturation_eV": 0.21, "change_of_volume_Å3_per_solute_atom": 4.4}, "structure": {"cell": {"a": 3.366, "b": 11.081, "c": 8.811}, "sites": [["Zr", "4c", 0, 0.059, 0.25], ["Zr", "8f", 0, 0.3686, 0.054], ["Cu", "4c", 0, 0.751, 0.25], ["O", "4a", 0, 0, 0]], "relaxed_in": "r²SCAN", "starting_structure": "a calculated one from the Alexandria database"}, "ground_state": {"method": "r²SCAN", "program": "our DFT code", "energy_above_hull_meV_per_atom": 8, "magnetic_order": "none"}, "repeats": [{"of": "a solute", "report": ["Al as a solute, by VASP in r²SCAN, with the atoms where our DFT code left them, and our DFT code's values in brackets: its heat of solution is −0.82 eV (−0.81), its heat at saturation is 0.20 eV (0.21) and it changes the volume by 4.3 Å³ (4.4).", "Only the sites that gave those values were repeated. The repeat keeps the first calculation's atoms and supercell, so it doesn't show whether a lower form was missed, or test the supercell's size. It takes the first calculation's corrections for finer k-points and for the cell's swelling, its bulk modulus, and its chemical potentials as counted from the elements."], "run_times": {"this_calculation": ["Our DFT code, r²SCAN single point (10 atoms, 96 k-points): 7 s on 4 vCPUs (Intel Xeon 6975P-C)."]}}], "notes_on_the_results": {"notes": ["Its heat of solution on Cu is −0.81 eV, counted from fcc Al (space group Fm-3m), so dissolving it gives off heat. That is for the growth of the host that favours the solute most, with a chemical potential, counted from the element at 0 K, of −0.34 eV for Cu, in equilibrium with solid Zr₂O from OQMD, solid Zr₄Cu₂O (structure by analogy) and solid Zr₃O from the Materials Project. The heat would be 0.58 eV on Zr2, 0.74 eV on Zr1 and 2.02 eV on O, in the growth that favours each. So those differences needn't be site preferences. The Al prefers the site of Cu to that of Zr2 by 1.42 eV where the host is grown poorest in Cu or O, and the site of Cu to that of Zr2 by 1.38 eV where it is poorest in Zr. At saturation the heat on Cu is 0.21 eV, with chemical potentials, counted from the elements at 0 K, of −1.00 eV for Al and −0.32 eV for Cu, in equilibrium with solid Zr₂O from OQMD, solid Zr₄Cu₂O (structure by analogy), solid Zr₄Al₃ from the Materials Project and solid ZrO (structure by analogy). That heat depends on how stable solid Zr₂O, solid Zr₄Cu₂O and solid ZrO really are, for which only a predicted structure was used. The higher the heat at saturation, the less dissolves.", "With the Al on Cu, relaxing moves the nearest atoms: 8 Zr by between 0.05 Å inwards and 0.10 Å outwards. The Al ends 0.06 Å off the site, and as nearest neighbours has 8 Zr at 2.76 to 2.92 Å and 2 Cu at 3.29 Å. By the cell's stress and the host's bulk modulus, each atom of Al would swell the crystal by 4.4 Å³, or 27% of a mean atom's volume. This state has no moments, and no run started with one on the solute.", "On Zr2 the Al would change the volume by −2.3 Å³, and has 2 Cu at 2.46 Å and 2 O at 2.82 Å. On Zr1 it would change the volume by −3.1 Å³, and has 2 Cu at 2.49 Å and 2 O at 2.57 Å. On O it would change the volume by +20.1 Å³, and has 6 Zr at 2.58 Å.", "No site between the atoms was calculated. Each cell was relaxed again after the Al had been pushed 0.3 Å off its place, so that no symmetry could hold it. That gained no more than 0.02 eV. A lower form may still have been missed. Zero-point motion and the entropy of vibrations are left out."]}, "run_times": {"this_property": ["Our DFT code, r²SCAN single point (10 atoms, 864 k-points): 52 s on 4 vCPUs (Intel Xeon Platinum 8259CL).", "Our DFT code, r²SCAN single point, 10 runs: from 13 s (10 atoms, 864 k-points) to 3.7 min (60 atoms, 144 k-points) on 16 vCPUs, summing to 20 min.", "Our DFT code, r²SCAN relaxation in a fixed cell, 12 runs (60 atoms, 16 k-points): from 20 s (4 steps) to 2.2 min (6 steps) on 16 vCPUs, summing to 12 min.", "Its runs, timed or not, include those on the perfect crystal, but not any shared ones behind its elements' energies and its competing phases."]}}